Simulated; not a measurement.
{"formula": "Hf3NbC4", "space_group": "Cmmm", "property": "plasma frequency and Fermi velocity", "method": {"name": "r²SCAN", "program": "The DFT code and BoltzTraP2 26.3.1", "known_error": "In our tests on 28 metals, its plasma frequencies missed the measured ones by 13% in the median and were mostly too high, most of all in the magnets Fe and FeSn, at 1.7 and 2.6 times the measured."}, "notes": ["BoltzTraP2 interpolated the bands from 336 irreducible k-points. The sums over the Fermi surface are at 300 K, without spin–orbit coupling. The plasma frequency is Drude's, unscreened. All electrons are taken to have one mean free path λ, which isn't calculated. Correlations that make electrons heavier are left out."], "structure": {"cell": {"a": 6.51, "b": 9.177, "c": 3.25}, "sites": [["Hf", "2a", 0, 0, 0], ["Hf", "4f", 0.25, 0.25, 0.5], ["Nb", "2b", 0.5, 0, 0], ["C", "4h", 0.255, 0, 0.5], ["C", "4i", 0, 0.2529, 0]], "relaxed_in": "r²SCAN", "starting_structure": "a calculated one from the Alexandria database"}, "values": {"plasma_frequency_eV": 5.31, "rms_fermi_velocity_1e5_m_per_s": 8.29, "resistivity_times_mean_free_path_1e-16_ohm_m2": 14.6, "lowest_plasma_frequency_eV": 5.2, "highest_plasma_frequency_eV": 5.43, "resistivity_times_mean_free_path_along_best_axis_1e-16_ohm_m2": 14.1, "resistivity_times_mean_free_path_along_worst_axis_1e-16_ohm_m2": 14.9}, "ground_state": {"method": "r²SCAN", "program": "dft", "energy_above_hull_meV_per_atom": 1, "magnetic_order": "none"}, "notes_on_the_results": {"notes": ["The plasma frequency is 5.43 eV along b, 5.29 along c and 5.20 along a, with a root mean square of 5.31. On their own k-mesh, these sums have 0.19 states per eV and atom at the Fermi level.", "The resistivity times λ is 14.1 × 10⁻¹⁶ Ω m² along b, 14.8 along c and 14.9 along a, with a harmonic mean of 14.6."]}, "run_times": {"this_property": ["r²SCAN single point with band energies (8 atoms, 432 k-points, bands at 128 k-points): 19 s on 4 vCPUs (AMD EPYC).", "r²SCAN single point with band energies, 2 runs (8 atoms, 432 k-points): 8 s (bands at 320 k-points) and 10 s (bands at 336 k-points) on 16 vCPUs (AMD EPYC).", "BoltzTraP2, band interpolation and Boltzmann transport, 2 runs (8 atoms, 6 bands): 8 s (128 irreducible k-points) and 9 s (336 irreducible k-points) on 4 vCPUs (Intel Xeon).", "Together these used 7.2 vCPU-minutes."]}}